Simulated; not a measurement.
{"formula": "Ag2SbBS4", "space_group": "Pmn2_1", "property": "refractive index and optical absorption", "method": {"name": "r²SCAN by independent particles, moved to HSE06's gap, without excitons, local fields, phonons or spin–orbit coupling", "program": "dft", "known_error": "In our tests on 54 crystals with direct gaps over 1.2 eV, it missed the refractive index measured below the gap by 3% on average, while Abbe numbers were about a quarter too high, and absorption near the edge was often only half the measured."}, "notes": ["If p, d or f levels of Sb form a band edge, spin–orbit coupling mixes them, which can brighten a weak or forbidden transition, though not one that parity forbids, and can shrink the spread between polarisations.", "The onsets share the error of HSE06's gap. In our tests on 80 compounds of Cu or Ag, HSE06 missed the measured gap by 0.35 eV on average, and was usually too narrow.", "Coordinates of k are in the reciprocal axes of the conventional cell.", "The remaining notes are on the crystal's structure and ground state.", "r²SCAN puts Cu's and Ag's filled d levels too high, so such a compound's gap is typically 0.6 to 1.1 eV too narrow, and can close."], "caution": "Some of these results are doubtful; see the notes after them.", "values": {"refractive_index_at_long_wavelengths": 2.89, "electronic_permittivity": 8.37, "refractive_index_at_589_nm": 3.44, "refractive_index_at_589_nm_by_polarisation": {"along a": 4.12, "along b": 2.86, "along c": 3.23}, "birefringence_at_long_wavelengths": 0.579, "birefringence_at_589_nm": 1.26, "abbe_number": null, "onset_of_direct_absorption_at_1_per_μm_eV": 2.12, "onset_above_band_gap_eV": 0.21, "onset_of_direct_absorption_at_10_per_μm_eV": 2.6, "direct_absorption_at_589_nm_per_μm": 0.71, "efficiency_of_an_ideal_solar_cell_0.5_μm_thick_by_direct_absorption_percent": 17.9}, "structure": {"cell": {"a": 8.461, "b": 6.434, "c": 6.02}, "sites": [["Ag", "4b", 0.2524, 0.1869, 0], ["Sb", "2a", 0, 0.2893, 0.4675], ["B", "2a", 0, 0.6552, 0.9903], ["S", "2a", 0, 0.371, 0.8803], ["S", "2a", 0, 0.6499, 0.3214], ["S", "4b", 0.1871, 0.8003, 0.9076]], "relaxed_in": "r²SCAN", "starting_structure": "a calculated one from the Alexandria database"}, "ground_state": {"method": "r²SCAN", "program": "dft", "energy_above_hull_meV_per_atom": 58, "magnetic_order": "none"}, "notes_on_the_results": {"notes": ["Every transition is moved up by 0.60 eV, which makes the least direct gap 2.09 eV, as in HSE06. The band gap in HSE06 is 1.91 eV, and without phonons nothing is absorbed between the two.", "The transition across r²SCAN's least direct gap, at a point near k = (0, 0.41, 0.41), is weak: its Kane energy 2|p|²/m is 0.06 eV, as a mean over polarisations (0.18 along a, 0.00 along b and 0.00 along c). The first transition at that point whose mean Kane energy is 1 eV or more lies 1.90 eV higher.", "Some polarisation reaches 1 per μm at 2.09 eV, and at 2.46 eV all of them do, a spread of 0.37 eV. By axis, it is first reached at 2.09 eV along a, 2.46 eV along b and 2.34 eV along c.", "Up to 9 eV, the mean ε₂, smoothed, has peaks of 10 at 3.3 eV, 9.7 at 3.9 eV, 7.8 at 6.1 eV and 7.7 at 7.0 eV.", "Light of 589 nm lies above the direct gap, so the index there is the real part of a complex one, which we haven't tested and which can change fast with the wavelength. The mean index rises by 0.6426 from 656 to 486 nm, for an Abbe number of 3.8, which doesn't count, since the crystal absorbs at or near those wavelengths.", "Sunlight (AM1.5G) offers 16.7 mA/cm² above the band gap of 1.91 eV, of which a film 500 nm thick on a mirror, with no reflection at its front, absorbs 12.1 by direct transitions. With only the radiative loss of a perfect absorber with that gap, a film's efficiency would be 17.9%."]}, "run_times": {"this_property": ["HSE06 single point with band energies (16 atoms, 54 k-points, bands at 9 k-points): 74 s on 16 vCPUs (AMD EPYC).", "r²SCAN single point with independent-particle optics, 2 runs (16 atoms, 72 k-points): 27 s (1 k-point for the optics, 23 empty bands) and 10 min (63 empty bands) on 4 vCPUs (AMD EPYC).", "Together these used 63 vCPU-minutes."]}}